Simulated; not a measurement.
{"formula": "TcO2", "space_group": "P2_1/c", "property": "shifts of the vibrations at Γ with pressure", "method": {"name": "harmonic modes at Γ, from force constants by displacements in r²SCAN, in cells with 2% less and more volume, with the shape and atoms relaxed, in the same magnetic order", "program": "The DFT code, with our own scripts for the modes and their slopes", "known_error": "We haven't tested a magnet's slopes against measurement, but in 14 insulators without moments, half of 62 measured slopes, all under 10 cm⁻¹ per GPa, were met within 0.4."}, "notes": ["A Grüneisen parameter is −d ln ν/d ln V, and a slope is that times the frequency over the bulk modulus, both at zero pressure and 0 K.", "In our tests, two codes' Grüneisen parameters differed by up to 0.15 for lines above 170 cm⁻¹, and mostly by up to 0.4 for those from 90 to 150, and none under 90 was compared. For a line near 90 cm⁻¹ that pressure softens fast, they were −5.9 and −4.4.", "Polar modes are taken at their transverse frequencies.", "The cell's angles change too, so the axes' changes needn't add up to the volume's.", "The remaining notes are on the crystal's structure and ground state.", "r²SCAN can choose the wrong magnetic order, or give one to a crystal that really has none."], "caution": "Some of these results are doubtful; see the notes after them.", "structure": {"cell": {"a": 5.508, "b": 4.804, "c": 5.533, "beta": 117.84}, "sites": [["Tc", "4e", 0.2375, 0.0079, 0.2208], ["O", "4e", 0.1139, 0.7015, 0.3791], ["O", "4e", 0.3938, 0.1839, 0.5944]], "relaxed_in": "r²SCAN", "starting_structure": "a calculated one from the Materials Project"}, "values": {"highest_mode_slope_cm-1_per_GPa": 5.0, "highest_mode_gruneisen_parameter": 1.27, "least_gruneisen_parameter_of_modes_from_50_cm-1": null, "modes": [{"frequency_cm-1": 114, "symmetry": "Ag", "allowed_in": "Raman", "gruneisen_parameter": null, "slope_cm-1_per_GPa": null, "kinetic_energy_and_motion": "O 99%"}, {"frequency_cm-1": 166, "symmetry": "Bg", "allowed_in": "Raman", "gruneisen_parameter": 3.5, "slope_cm-1_per_GPa": 3.0, "kinetic_energy_and_motion": "Tc 91%"}, {"frequency_cm-1": 185, "symmetry": "Au", "allowed_in": "infrared", "gruneisen_parameter": 0.66, "slope_cm-1_per_GPa": 0.6, "kinetic_energy_and_motion": "Tc 92%"}, {"frequency_cm-1": 188, "symmetry": "Ag", "allowed_in": "Raman", "gruneisen_parameter": 2.37, "slope_cm-1_per_GPa": 2.2, "kinetic_energy_and_motion": "Tc 86%"}, {"frequency_cm-1": 211, "symmetry": "Ag", "allowed_in": "Raman", "gruneisen_parameter": 2.2, "slope_cm-1_per_GPa": 2.4, "kinetic_energy_and_motion": "Tc 97%"}, {"frequency_cm-1": 212, "symmetry": "Bg", "allowed_in": "Raman", "gruneisen_parameter": 2.12, "slope_cm-1_per_GPa": 2.3, "kinetic_energy_and_motion": "Tc 91%"}, {"frequency_cm-1": 284, "symmetry": "Bu", "allowed_in": "infrared", "gruneisen_parameter": 1.34, "slope_cm-1_per_GPa": 1.9, "kinetic_energy_and_motion": "O 97%"}, {"frequency_cm-1": 287, "symmetry": "Au", "allowed_in": "infrared", "gruneisen_parameter": null, "slope_cm-1_per_GPa": null, "kinetic_energy_and_motion": "O 96%"}, {"frequency_cm-1": 312, "symmetry": "Au", "allowed_in": "infrared", "gruneisen_parameter": 1.32, "slope_cm-1_per_GPa": 2.1, "kinetic_energy_and_motion": "Tc 86%"}, {"frequency_cm-1": 312, "symmetry": "Bu", "allowed_in": "infrared", "gruneisen_parameter": 1.56, "slope_cm-1_per_GPa": 2.5, "kinetic_energy_and_motion": "Tc 91%"}, {"frequency_cm-1": 318, "symmetry": "Bg", "allowed_in": "Raman", "gruneisen_parameter": 0.92, "slope_cm-1_per_GPa": 1.5, "kinetic_energy_and_motion": "Tc 61%, O 39%"}, {"frequency_cm-1": 323, "symmetry": "Ag", "allowed_in": "Raman", "gruneisen_parameter": 1.46, "slope_cm-1_per_GPa": 2.4, "kinetic_energy_and_motion": "Tc 82%, O 18%"}, {"frequency_cm-1": 335, "symmetry": "Bg", "allowed_in": "Raman", "gruneisen_parameter": 2.11, "slope_cm-1_per_GPa": 3.6, "kinetic_energy_and_motion": "O 55%, Tc 45%"}, {"frequency_cm-1": 338, "symmetry": "Ag", "allowed_in": "Raman", "gruneisen_parameter": 1.28, "slope_cm-1_per_GPa": 2.2, "kinetic_energy_and_motion": "O 78%, Tc 22%"}, {"frequency_cm-1": 342, "symmetry": "Au", "allowed_in": "infrared", "gruneisen_parameter": 0.51, "slope_cm-1_per_GPa": 0.9, "kinetic_energy_and_motion": "O 81%, Tc 19%"}, {"frequency_cm-1": 350, "symmetry": "Bu", "allowed_in": "infrared", "gruneisen_parameter": 1.0, "slope_cm-1_per_GPa": 1.8, "kinetic_energy_and_motion": "O 84%, Tc 16%"}, {"frequency_cm-1": 393, "symmetry": "Bg", "allowed_in": "Raman", "gruneisen_parameter": 0.79, "slope_cm-1_per_GPa": 1.6, "kinetic_energy_and_motion": "O 100%"}, {"frequency_cm-1": 447, "symmetry": "Bu", "allowed_in": "infrared", "gruneisen_parameter": 1.2, "slope_cm-1_per_GPa": 2.7, "kinetic_energy_and_motion": "O 76%, Tc 24%; stretches Tc–O"}, {"frequency_cm-1": 500, "symmetry": "Bg", "allowed_in": "Raman", "gruneisen_parameter": 1.16, "slope_cm-1_per_GPa": 2.9, "kinetic_energy_and_motion": "O 97%; stretches Tc–O"}, {"frequency_cm-1": 504, "symmetry": "Ag", "allowed_in": "Raman", "gruneisen_parameter": 1.15, "slope_cm-1_per_GPa": 2.9, "kinetic_energy_and_motion": "O 97%; stretches Tc–O"}, {"frequency_cm-1": 511, "symmetry": "Au", "allowed_in": "infrared", "gruneisen_parameter": 0.98, "slope_cm-1_per_GPa": 2.5, "kinetic_energy_and_motion": "O 93%; stretches Tc–O"}, {"frequency_cm-1": 519, "symmetry": "Au", "allowed_in": "infrared", "gruneisen_parameter": 1.14, "slope_cm-1_per_GPa": 3.0, "kinetic_energy_and_motion": "O 99%; stretches Tc–O"}, {"frequency_cm-1": 523, "symmetry": "Bg", "allowed_in": "Raman", "gruneisen_parameter": 0.97, "slope_cm-1_per_GPa": 2.6, "kinetic_energy_and_motion": "O 96%"}, {"frequency_cm-1": 527, "symmetry": "Ag", "allowed_in": "Raman", "gruneisen_parameter": 1.09, "slope_cm-1_per_GPa": 2.9, "kinetic_energy_and_motion": "O 96%"}, {"frequency_cm-1": 547, "symmetry": "Bu", "allowed_in": "infrared", "gruneisen_parameter": 0.8, "slope_cm-1_per_GPa": 2.2, "kinetic_energy_and_motion": "O 99%"}, {"frequency_cm-1": 603, "symmetry": "Au", "allowed_in": "infrared", "gruneisen_parameter": 1.5, "slope_cm-1_per_GPa": 4.6, "kinetic_energy_and_motion": "O 92%; stretches Tc–O"}, {"frequency_cm-1": 603, "symmetry": "Bu", "allowed_in": "infrared", "gruneisen_parameter": 1.6, "slope_cm-1_per_GPa": 4.9, "kinetic_energy_and_motion": "O 93%; stretches Tc–O"}, {"frequency_cm-1": 616, "symmetry": "Ag", "allowed_in": "Raman", "gruneisen_parameter": 1.61, "slope_cm-1_per_GPa": 5.0, "kinetic_energy_and_motion": "O 97%; stretches Tc–O"}, {"frequency_cm-1": 620, "symmetry": "Bg", "allowed_in": "Raman", "gruneisen_parameter": 1.55, "slope_cm-1_per_GPa": 4.9, "kinetic_energy_and_motion": "O 95%; stretches Tc–O"}, {"frequency_cm-1": 728, "symmetry": "Ag", "allowed_in": "Raman", "gruneisen_parameter": 1.61, "slope_cm-1_per_GPa": 5.9, "kinetic_energy_and_motion": "O 98%; stretches Tc–O"}, {"frequency_cm-1": 741, "symmetry": "Bu", "allowed_in": "infrared", "gruneisen_parameter": 1.42, "slope_cm-1_per_GPa": 5.3, "kinetic_energy_and_motion": "O 93%; stretches Tc–O"}, {"frequency_cm-1": 746, "symmetry": "Au", "allowed_in": "infrared", "gruneisen_parameter": 1.5, "slope_cm-1_per_GPa": 5.7, "kinetic_energy_and_motion": "O 93%; stretches Tc–O"}, {"frequency_cm-1": 776, "symmetry": "Bg", "allowed_in": "Raman", "gruneisen_parameter": 1.27, "slope_cm-1_per_GPa": 5.0, "kinetic_energy_and_motion": "O 100%; stretches Tc–O"}], "bulk_modulus_GPa": 197, "percent_change_of_axes_for_1_percent_of_volume": {"a": 0.53, "b": -0.01, "c": 0.5}}, "ground_state": {"method": "r²SCAN", "program": "dft", "energy_above_hull_meV_per_atom": 0, "magnetic_order": "antiferromagnetic"}, "notes_on_the_results": {"notes": ["The lines at 114 and 287 cm⁻¹ move too unevenly on the two sides to have a single slope. Squeezing and stretching give Grüneisen parameters of 6.46 and −1.92 at 114 cm⁻¹; 1.56 and 0.93 at 287 cm⁻¹. Any other figure for such a line is the mean of the two sides', and counts as no value.", "A separate calculation of its harmonic spectrum, by frozen waves, found no imaginary mode at its own wavevectors.", "The remaining notes are on the crystal's structure and ground state.", "Without a U, the gap in r²SCAN of a compound with moments on an open d shell can be several times too narrow."]}, "run_times": {"this_property": ["r²SCAN relaxation in a fixed cell, 9 runs (24 atoms, 150 k-points, spin-polarised): from 18 s (2 steps) to 55 s (7 steps) on 16 vCPUs (AMD EPYC), summing to 6.0 min.", "r²SCAN finite-difference Γ-point phonons with their ground state, 3 runs (24 atoms, 150 k-points, spin-polarised): 15 to 20 min each on 16 vCPUs (Intel Xeon), summing to 51 min.", "Together these used 15 vCPU-hours."]}}